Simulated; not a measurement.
{"formula": "NaFeBr4", "space_group": "Pnma", "property": "electric field gradients and quadrupole couplings", "method": {"name": "r²SCAN+U+rVV10 (U = 2.5 eV on Fe)", "program": "dft", "known_error": "In our tests on 74 crystals, none a known magnet or with a U, 83 quadrupole couplings lay typically 10% from the measured ones, but small ones can be far off, and in four salts with nearly degenerate d orbitals Fe's Mössbauer splittings were mostly 1.6 to 3 times too large."}, "notes": ["The gradients are for atoms at rest. Vzz is the tensor's principal value of largest size. A coupling is the size of eQVzz/h, for the isotope's tabulated quadrupole moment Q (Stone, IAEA, INDC(NDS)-0833, 2021). A site's number counts its element's sites in the structure's order.", "The gradients are those of the magnetic state, whose order, uneven filling of the orbitals or slight distortion can give a site a gradient or an asymmetry that the structure's symmetry forbids. Where it makes a site's atoms differ, the largest is given. An NQR line leaves out the hyperfine field of that order, which would split it.", "The remaining notes are on the crystal's structure and ground state.", "In our tests on five chlorides and bromides, the gap in r²SCAN with a U was up to 1.5 eV too narrow.", "r²SCAN+U+rVV10 can choose the wrong magnetic order, or give one to a crystal that really has none."], "caution": "Some of these results are doubtful; see the notes after them.", "structure": {"cell": {"a": 13.662, "b": 7.413, "c": 7.337}, "sites": [["Na", "4c", 0.1543, 0.25, 0.0486], ["Fe", "4c", 0.3988, 0.25, 0.2993], ["Br", "4c", 0.038, 0.25, 0.385], ["Br", "4c", 0.4496, 0.25, 0.6062], ["Br", "8d", 0.2023, 0.4984, 0.7354]], "relaxed_in": "r²SCAN+U+rVV10 (U = 2.5 eV on Fe)", "starting_structure": "a calculated one from the Materials Project"}, "values": {"sites": {"Na": {"Vzz_1e21_V_per_m2": -0.38, "asymmetry": 0.86, "isotope": "23Na", "quadrupole_coupling_size_MHz": 0.949, "highest_NQR_line_MHz": 0.529}, "Fe": {"Vzz_1e21_V_per_m2": -2.11, "asymmetry": 0.75}, "Br1": {"Vzz_1e21_V_per_m2": 20.7, "asymmetry": 0.28, "Vzz_axis": "towards a neighbouring Fe", "isotope": "79Br", "quadrupole_coupling_size_MHz": 155, "highest_NQR_line_MHz": 78.4}, "Br2": {"Vzz_1e21_V_per_m2": 19.9, "asymmetry": 0.07, "Vzz_axis": "towards a neighbouring Fe", "isotope": "79Br", "quadrupole_coupling_size_MHz": 149, "highest_NQR_line_MHz": 74.4}, "Br3": {"Vzz_1e21_V_per_m2": 20.7, "asymmetry": 0.5, "Vzz_axis": "towards a neighbouring Fe", "isotope": "79Br", "quadrupole_coupling_size_MHz": 154, "highest_NQR_line_MHz": 80.4}}}, "ground_state": {"method": "r²SCAN+U+rVV10", "program": "dft", "energy_above_hull_meV_per_atom": 22, "magnetic_order": "antiferromagnetic"}, "notes_on_the_results": {"notes": ["By Löwdin's projections, Br1's p orbital along the axis of Vzz holds 1.71 electrons, and the two across it 1.89 each on average; Br2's p orbital along the axis of Vzz holds 1.72 electrons, and the two across it 1.90 each on average; Br3's p orbital along the axis of Vzz holds 1.73 electrons, and the two across it 1.91 each on average. These counts move charge from anions to cations, so they compare only between sites with like neighbours, and to about 0.03 electron. In our tests an imbalance of under 0.2 electron followed the gradient poorly.", "Where the asymmetry is near 1, Vzz's sign and axis say little."]}, "run_times": {"this_property": ["r²SCAN+U+rVV10 single point with electric field gradients (48 atoms, 32 k-points, spin-polarised): 1.8 min on 16 vCPUs (Intel Xeon).", "r²SCAN+U+rVV10 single point (48 atoms, 32 k-points, spin-polarised): 3.8 min on 16 vCPUs (Intel Xeon).", "Together these used 89 vCPU-minutes."]}}